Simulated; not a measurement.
{"step": "cyclo[C(C)CCHCHCH]* → CCHCHCHCC*", "face": "Ir(211)", "about": "Part of a network of reactions for the thermal atomic layer deposition of Ir on itself. The slab was cut from the crystal at rev-vdW-DF2's lattice (a = 3.859 Å), and is 8.5 Å thick, with its lowest 50% of atoms held. It has (111) terraces three atoms wide, between (100) steps. In rev-vdW-DF2's tests of this slab with Cl, CO and an adatom, a finer k-mesh than the energies' moved an energy of adsorption by up to 0.008 eV (0.4%), a wider cell (where the site was the same) by 0.009 eV (0.5%), and more held layers by 0.02 eV (1.2%), where the percentages are of those energies' mean size.", "method": "Plane-wave PAW DFT in our DFT code. rev-vdW-DF2 made the structures and vibrations, from starts that learned potentials proposed, and r²SCAN+rVV10, optB88-vdW and RPBE are single points on those structures. optB88-vdW is close kin to rev-vdW-DF2, so their agreement shows little, and RPBE has no dispersion, so it binds large fragments too weakly. A star marks what is adsorbed. Each fragment is alone in its cell on a clean face, where a film that grows is crowded and rough. Energies are electronic, with no zero-point energy unless they say so. The slab is Ir72, with its lowest 36 atoms held, in a cell of 1.09 nm² by 25 Å, with a dipole correction. Its k-mesh is 2×2 shifted for structures and 3×3 shifted for energies, which are extrapolated from a Gaussian smearing of 0.2 eV. Each energy had a search for lower electronic states. rev-vdW-DF2's also tested for a magnet, and the other methods have spin only where it found one. Wavenumbers are with the slab held still, so by the reduced mass the stretch of a bond to one of its atoms is too low, by up to about half where that atom is much the lighter. Reactants and products are each at their lowest found, and apart, from runs that aren't among those timed here. Atoms count as bonded within 1.22 times the sum of their covalent radii plus 0.1 Å, and hollows of different stacking aren't told apart.", "search": "The learned potential PET-MAD began 18 scans and 40 guesses with the bonds half made, and refined the lowest, which it also tried at 24 other places. Another learned potential climbed from 32 copies of the lowest tops. DFT tried 4 of the lowest paths, and a lower one may exist. Moves between sites and conformers are taken to be faster than the step. One calculator jumped between all these structures, which is the likely cause of any warning on its trajectory's energy.", "known_errors": ["Against 15 barriers of small molecules on Ru, Rh, Ir and NiAl, derived from measurements (three are those of functionals that match molecular beams, one of them RPBE), the mean absolute error was 0.41 eV (46% of the mean size) in rev-vdW-DF2, 0.50 (55%) in r²SCAN+rVV10, 0.35 (39%) in optB88-vdW and 0.16 (18%) in RPBE. On average rev-vdW-DF2 put the 7 from the gas 0.56 eV (77%) too low, the 5 splittings on the surface 0.29 eV (31%) too low and the 3 recombinations 0.28 eV (22%) too high. In rev-vdW-DF2, 29 differences between them of over 0.2 eV (0.87 on average) were 58% off, and 86% had the right sign. So rev-vdW-DF2 missed our pass mark (0.2 eV and 25%, with differences under 50% off and 85% right in sign). RPBE met it. Trends between faces are barely tested. No measured case had a halogen, a precursor or a large ligand, or was on Mo or a silicide.", "A random 162 steps were searched again on PET-MAD alone, about three times as hard and from another seed. In rev-vdW-DF2 its top was over 0.1 eV lower (about 14% of a typical barrier) in 24, and that much higher in 11. Only 10 of the lower ones were converged saddles that lead to the products, and those were at most 0.5 eV lower.", "As a test of the program alone, VASP made r²SCAN+rVV10 single points on the same structures for 1099 steps of smaller fragments without spin. Its barriers differed from our DFT code's by a mean 0.004 eV (0.6% of their mean size), and by at most 0.03."], "outcome": "The top is a saddle that was converged on DFT's forces, with a negative curvature along its mode. DFT relaxations from its two sides gave the structures before and after it. Those could stop at 0.05 eV/Å, so either may be a shelf and no true minimum.", "top_above_the_reactants_eV": {"rev-vdW-DF2": 1.22, "r²SCAN+rVV10": 1.24, "optB88-vdW": 1.37, "RPBE": 1.53, "range": "0.31 eV, 23% of their mean size (0.15 eV without RPBE)"}, "reaction_energy_eV": {"rev-vdW-DF2": 0.02, "r²SCAN+rVV10": 0.06, "optB88-vdW": 0.12, "RPBE": 0.21, "range": "0.19 eV, 185% of their mean size (0.10 eV without RPBE)", "signs": "too near zero to tell"}, "rates": {"about": "By transition-state theory, at kT/h over the highest in free energy of the top and the two sides, with no tunnelling, diffusion or count of equivalent paths. Where two fragments meet, a constant is per site, and is to be multiplied by both coverages. The adsorbate's atoms vibrate harmonically on a rigid slab, with imaginary modes and those under 50 cm⁻¹ raised to that, which understates the entropy of what is loosely bound.", "°C": [200, 300, 400], "forward": {"rev-vdW-DF2_zero_point_change_to_the_top_eV": -0.12, "rev-vdW-DF2_prefactor_over_the_top_at_300_°C_per_s": "1.6e+13", "log10_rate_constant_per_s": {"rev-vdW-DF2": [1.4, 3.5, 5.0], "r²SCAN+rVV10": [1.1, 3.3, 4.9], "optB88-vdW": [-0.2, 2.2, 3.9], "RPBE": [-1.9, 0.8, 2.7], "range": [3.3, 2.7, 2.3], "range_without_RPBE": [1.6, 1.3, 1.1]}}, "backward": {"rev-vdW-DF2_zero_point_change_to_the_top_eV": -0.05, "rev-vdW-DF2_prefactor_over_the_top_at_300_°C_per_s": "1.2e+13", "log10_rate_constant_per_s": {"rev-vdW-DF2": [0.7, 2.9, 4.5], "r²SCAN+rVV10": [0.9, 3.0, 4.6], "optB88-vdW": [0.2, 2.5, 4.1], "RPBE": [-0.6, 1.9, 3.6], "range": [1.5, 1.1, 1.0], "range_without_RPBE": [0.7, 0.5, 0.5]}}}, "in_rev-vdW-DF2": {"apart": {"cyclo[C(C)CCHCHCH]*": "C to 3 Ir; C to 1 Ir (×4); C to 2 Ir", "CCHCHCHCC*": "C to 3 Ir (×2); C to 2 Ir; C to 1 Ir (×3)"}, "along_the_path": {"before": {"eV_against_the_top_on_the_structures_mesh": -0.92, "parting_C2–C3_Å": 1.48, "bonded": "C to 3 Ir; C to 1 Ir (×4); C to 2 Ir"}, "top": {"eV_against_the_top_on_the_structures_mesh": 0.0, "parting_C2–C3_Å": 2.03, "bonded": "C to 3 Ir (×2); C to 2 Ir; C to 1 Ir (×3)"}, "after": {"eV_against_the_top_on_the_structures_mesh": -1.2, "parting_C2–C3_Å": 3.33, "bonded": "C to 3 Ir (×2); C to 2 Ir; C to 1 Ir (×3)"}}, "at_the_top": {"bonds_to_the_slab_Å": {"C1–Ir(s)": [1.99, 2.04, 2.18], "C2–Ir(s)": [2.18, 2.35], "C3–Ir(s)": [1.97, 2.18, 2.22], "C4–Ir(s)": [2.26], "C6–Ir(s)": [2.37], "C8–Ir(s)": [2.12]}, "own_bonds_Å": {"C1–C2": 1.4, "C3–C4": 1.47, "C4–H5": 1.09, "C4–C6": 1.43, "C6–H7": 1.09, "C2–C8": 1.43, "C6–C8": 1.46, "C8–H9": 1.09}, "bader_charge_e": -0.79, "bader_charges_e": {"C1": -0.32, "C2": -0.2, "C3": -0.35, "C4": -0.06, "H5": 0.1, "C6": -0.08, "H7": 0.08, "C8": -0.04, "H9": 0.09}, "work_function_eV": {"clean": 5.53, "with_it": 4.76}, "d_band_centre_of_the_bonded_atoms_when_clean_eV": -2.15, "largest_move_of_a_slab_atom_Å": 0.21, "wavenumbers_cm-1": "439i 163 265 273 296 364 380 463 474 522 548 649 746 777 811 873 918 973 1046 1093 1223 1283 1334 1428 3059 3068 3100", "structure_Å": "C1 0.00 0.00 0.19; C2 -1.27 0.12 0.77; C3 -2.20 1.86 0.27; C4 -3.33 1.69 1.19; H5 -3.79 2.60 1.58; C6 -3.38 0.45 1.91; H7 -4.03 0.31 2.78; C8 -2.17 -0.36 1.77; H9 -1.80 -0.95 2.61; Ir(s) -1.43 0.56 -1.36; Ir(s) 0.77 -1.22 -1.25; Ir(s) 1.17 1.40 -0.60; Ir(s) -2.89 -1.44 0.10; Ir(s) -3.52 2.29 -1.41; Ir(s) -1.02 3.18 -0.60; Ir(s) -4.91 0.49 0.10"}}, "run_times": ["a search for a fragment's poses with the learned potential PET-MAD (81 atoms): 602 s on 16 vCPUs (AMD EPYC).", "a search for a step's saddles with the learned potential PET-MAD (81 atoms): 984 s on 16 vCPUs (AMD EPYC).", "rev-vdW-DF2 search for a saddle and its ends in our DFT code, with the learned potential PET-MAD choosing the steps, 2 runs (81 atoms): 406 to 1,839 s each on 16 vCPUs (AMD EPYC, Intel Xeon).", "rev-vdW-DF2 relaxation of a slab in our DFT code (72 atoms): 37 s on 16 vCPUs (AMD EPYC).", "rev-vdW-DF2 single point on a slab in our DFT code, with a search for lower electronic states, 3 runs (72 to 81 atoms): 23 to 418 s each on 16 vCPUs (AMD EPYC).", "r²SCAN+rVV10 single point on a slab in our DFT code, with a search for lower electronic states, 2 runs (72 to 81 atoms): 120 to 210 s each on 16 vCPUs (AMD EPYC).", "optB88-vdW single point on a slab in our DFT code, with a search for lower electronic states, 2 runs (72 to 81 atoms): 48 to 52 s each on 16 vCPUs (AMD EPYC).", "RPBE single point on a slab in our DFT code, with a search for lower electronic states, 2 runs (72 to 81 atoms): 37 to 52 s each on 16 vCPUs (AMD EPYC).", "searches for saddles and their ends with a learned potential, and not DFT (81 atoms): 17 s on one shared H100.", "rev-vdW-DF2 force constants of an adsorbate by finite differences in our DFT code, 2 runs (81 atoms): 616 to 624 s each on 16 vCPUs (AMD EPYC, Intel Xeon)."]}